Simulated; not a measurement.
{"formula": "Ba2PdAuIn4", "space_group": "Amm2", "property": "relaxed structure and formation energy", "method": {"name": "r²SCAN", "program": "dft", "known_error": "On alloys and other crystals with few anions or none in our tests, it missed measured formation enthalpies by 0.05 eV per atom and volumes by 1.5% on average. Its competing phases and elements may have used any of our builds. Put on one zero, their energies agreed within 0.13 meV per atom in nine of ten, but about one magnetic run in fifty ended in another state."}, "notes": ["A learned potential took the relaxation's first steps, and DFT finished it. No distortion of lower symmetry was looked for, except any that an order of spins or orbitals brings, so the crystal may be unstable against one.", "The values with spin–orbit coupling rest on a further run, with no atom moved. All the others leave it out.", "The hull is built from a list of measured and predicted phases of these elements, in the same method. Most of those were relaxed by a learned potential and then loosely by DFT, which in a few left the potential's cell as it was.", "In our tests the cohesive energies of 22 transition metals missed by 0.4 eV per atom on average, and a compound carries its elements' errors in proportion.", "The states at the Fermi level are averaged over about 0.1 eV.", "A label such as Ba1 counts that element's sites, in the structure's order.", "The formation energy is relative to bcc Ba, fcc Pd (ferromagnetic in r²SCAN, unlike the real metal; the moments lower that metal by about 10 meV per Pd atom), fcc Au and tetragonal In.", "Our list of phases has no other structure of this formula, so none was compared."], "structure": {"cell": {"a": 8.035, "b": 4.564, "c": 12.278}, "sites": [["Ba", "2a", 0, 0, 0], ["Ba", "2b", 0.5, 0, 0.0967], ["Pd", "2a", 0, 0, 0.2726], ["Au", "2b", 0.5, 0, 0.8183], ["In", "4c", 0.1879, 0, 0.7136], ["In", "4c", 0.3032, 0, 0.3821]], "relaxed_in": "r²SCAN", "before_relaxation": {"source": "a calculated one from the Open Quantum Materials Database", "space_group": "Amm2", "cell": {"a": 8.11, "b": 4.653, "c": 11.975}, "sites": [["Ba", "2a", 0, 0, 0], ["Ba", "2b", 0.5, 0, 0.109], ["Pd", "2a", 0, 0, 0.2752], ["Au", "2b", 0.5, 0, 0.8287], ["In", "4c", 0.1893, 0, 0.713], ["In", "4c", 0.3011, 0, 0.3945]]}}, "values": {"formation_energy_eV_per_atom": -0.658, "energy_above_hull_meV_per_atom": 16, "cohesive_energy_eV_per_atom": 3.31, "band_gap_eV": 0.0, "states_at_fermi_level_per_eV_per_atom": 0.52, "unenhanced_sommerfeld_coefficient_mJ_per_K2_per_mol_of_atoms": 1.22, "density_g_per_cm3": 7.65, "volume_Å3_per_atom": 28.14, "magnetic_order": "none", "formation_energy_with_spin_orbit_eV_per_atom": -0.664, "band_gap_with_spin_orbit_eV": 0.0, "states_at_fermi_level_with_spin_orbit_per_eV_per_atom": 0.51, "dimensions_of_bonding": 3, "is_polar": true, "nearest_neighbours_Å": {"Pd–In": 2.78, "Au–In": 2.82, "Ba–Pd": 3.35, "Ba–Au": 3.42}, "neighbours": {"Ba1": "3 Pd (1 at 3.35 and 2 at 3.61 Å), 10 In (4 at 3.64, 4 at 3.79 and 2 at 3.83 Å) and 2 Ba at 4.19 Å", "Ba2": "3 Au (1 at 3.42 and 2 at 3.55 Å), 10 In (4 at 3.68, 4 at 3.83 and 2 at 3.84 Å) and 2 Ba at 4.19 Å", "Pd": "6 In (2 at 2.78 and 4 at 2.83 Å) and 3 Ba (1 at 3.35 and 2 at 3.61 Å)", "Au": "6 In (2 at 2.82 and 4 at 2.89 Å) and 3 Ba (1 at 3.42 and 2 at 3.55 Å)", "In1": "1 Au at 2.82 Å, 2 Pd at 2.83 Å, 3 In (1 at 3.02 and 2 at 3.22 Å) and 5 Ba (2 at 3.68, 2 at 3.79 and 1 at 3.83 Å)", "In2": "1 Pd at 2.78 Å, 2 Au at 2.89 Å, 3 In (1 at 3.16 and 2 at 3.22 Å) and 5 Ba (2 at 3.64, 2 at 3.83 and 1 at 3.84 Å)"}, "lowest_mixture_of_other_formulas": [{"formula": "BaPdIn2", "space_group": "Cmcm", "share_of_atoms": 0.5, "formation_energy_eV_per_atom": -0.685, "structure_is_from": "the Materials Project"}, {"formula": "BaAuIn3", "space_group": "I4mm", "share_of_atoms": 0.312, "formation_energy_eV_per_atom": -0.616, "structure_is_by_analogy": true}, {"formula": "BaAu2", "space_group": "P6/mmm", "share_of_atoms": 0.094, "formation_energy_eV_per_atom": -0.816, "structure_is_from": "the Materials Project"}, {"formula": "BaIn2", "space_group": "Imma", "share_of_atoms": 0.094, "formation_energy_eV_per_atom": -0.655, "structure_is_from": "the Materials Project"}], "energy_above_that_mixture_meV_per_atom": 16}, "notes_on_the_results": {"notes": ["No moments survive from a start with parallel spins."]}, "run_times": {"relaxation_and_ground_state": ["The learned potential PET-MAD, first guess at the structure, which DFT may not use (8 atoms): 13 s on 4 vCPUs (AMD EPYC).", "r²SCAN single point, 4 runs (8 atoms): from 13 s (144 k-points, light settings) to 30 s (384 k-points) on 4 vCPUs (AMD EPYC), summing to 81 s.", "r²SCAN relaxation (8 atoms, 162 k-points, 5 steps): 15 s on 16 vCPUs (AMD EPYC).", "r²SCAN single point with band energies (8 atoms, 240 k-points, bands at 172 k-points): 20 s on 16 vCPUs (AMD EPYC).", "r²SCAN single point with density of states (8 atoms, 96 k-points, 768-point k-mesh for the density of states): 18 s on 16 vCPUs (AMD EPYC).", "r²SCAN+SOC single point with density of states (8 atoms, 96 k-points, 768-point k-mesh for the density of states): 41 s on 16 vCPUs (AMD EPYC).", "Together these used 31 vCPU-minutes."]}}